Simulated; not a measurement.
{"material": "monolayer PbI₂ on Ag(100)", "family": "contacts to monolayer semiconductors", "design": {"channel": "PbI2", "contact": "Ag", "face": "(100)"}, "system": "monolayer PbI₂ on Ag(100)", "channel": "PbI₂", "contact": "Ag", "contact_structure": "fcc", "contact_face": "(100)", "method": "One unstrained sheet on a slab of the contact, relaxed in r²SCAN+rVV10 by our DFT code, with 0.1 eV of Gaussian smearing, from a structure that the learned potential PET-MAD had chosen and relaxed. The Fermi level and the electrostatic potential are from r²SCAN+rVV10 single points in our DFT code. The work of separation is from r²SCAN+rVV10 single points on the whole and its two parts, in our DFT code. The free sheet's HSE06 band edges, from our DFT code, with spin–orbit shifts from HSE06 runs with and without the coupling in our DFT code, are placed by the electrostatic potential at the sheet's innermost atoms. The values are the cells' weighted mean. The check against measurements used spin–orbit shifts from r²SCAN+rVV10 in VASP, and wasn't repeated with the shifts that are used here.", "check_against_measurements": {"summary": "Against published spectra of 18 monolayers on clean conductors (such as those of Bruix et al.), hole barriers were 0.20 eV off (root mean square, and 0.64 at worst), and the change from one channel to another 0.13 eV off, while three monolayer transistors' electron barriers (Xing et al. and Liu et al.) were 0.16 to 0.63 eV under the calculated ones. The change from one contact to another is much less sure: in those spectra it was 0.23 eV off, no better than predicting no change (0.20), and in devices, mostly of thicker flakes that were calculated as one sheet, it was 0.34 eV off against 0.42, a gain that rests on one laboratory's series, with only 5 of 14 large calculated changes measured at half their size or more. One more measured contact gave no result, as its relaxation didn't settle. A later comparison, with one spectrum each of MoSSe, WSSe, PtTe₂, phosphorene, arsenene and PbI₂ (such as that of Sakano et al.), was worse: their hole barriers were 0.38 eV off (0.73 for phosphorene), and a change of channel 0.41 eV, against 0.73 for predicting none. Beyond those, only the dichalcogenides of Mo and W, PtSe₂, InSe and GaSe were compared. The other properties, the metallic compounds and most of the other contacts weren't.", "properties": {"electron barrier": {"bar": "missed, with an error of 0.23 eV in a change of contact in spectra, against 0.20 for predicting no change, though it met the bar in devices and, over all the spectra, for a change of channel", "least_change_taken_as_resolved": "0.45 eV"}, "hole barrier": {"bar": "missed, with an error of 0.23 eV in a change of contact in spectra, against 0.20 for predicting no change, though it met the bar in devices and, over all the spectra, for a change of channel", "least_change_taken_as_resolved": "0.45 eV"}}, "failed": {"a barrier's change between two contacts, against spectra": "an error in a change of 0.23 eV, against a bar of 0.40 and 0.20 for predicting no change, though it beat that against devices"}}, "limits": "This is an ideal, clean and static contact to an undoped sheet, unlike a metal that is evaporated straight onto one. The free sheet's edges are moved rigidly, which leaves out the contact's screening of the gap and the mixing of their states. Barriers read from transistors can be far lower. Only pure Fe, Co and Ni have spin, and no charge density wave is looked for, though a contact's free top layer can relax into one. The sheet can shift one thin slab's work function by up to about 0.3 eV.", "caution": "Some of these results are doubtful; see the notes after them.", "definitions": "The electron barrier is the sheet's conduction edge less the Fermi level, and the hole barrier the Fermi level less its valence edge. The spacing is between the two facing planes of atoms. The work of separation parts the two without letting either relax.", "free_sheet": {"structure": "1T", "lattice_A": [4.556, 4.556], "ionisation_energy_eV": 6.732, "electron_affinity_eV": 4.278}, "values": {"electron_barrier_eV": -0.383, "hole_barrier_eV": 2.837, "work_function_of_slab_underside_eV": 4.31, "vacuum_level_change_on_adding_sheet_eV": -0.456, "rigid_work_of_separation_J_per_m2": 0.399, "spacing_between_outer_planes_A": 2.957}, "cells": [{"contact_thickness": "5 planes", "contact_strains": [0.0243, -0.0144], "area_A2": 125.82, "weight": 0.5, "values": {"electron_barrier_eV": -0.403, "hole_barrier_eV": 2.857, "work_function_of_slab_underside_eV": 4.287, "vacuum_level_change_on_adding_sheet_eV": -0.453, "rigid_work_of_separation_J_per_m2": 0.407, "spacing_between_outer_planes_A": 2.939}, "largest_force_eV_per_A": 0.032, "structure_from_learned_potential": {"cell_A": [[-2.278, 11.836, 0.0], [-9.111, -7.891, 0.0], [0.0, 0.0, 29.024]], "symbols": ["I", "Pb", "I", "I", "Pb", "I", "I", "Pb", "I", "I", "Pb", "I", "I", "Pb", "I", "I", "Pb", "I", "I", "Pb", "I", "Ag", "Ag", "Ag", "Ag", "Ag", "Ag", "Ag", "Ag", "Ag", "Ag", "Ag", "Ag", "Ag", "Ag", "Ag", "Ag", "Ag", "Ag", "Ag", "Ag", "Ag", "Ag", "Ag", "Ag", "Ag", "Ag", "Ag", "Ag", "Ag", "Ag", "Ag", "Ag", "Ag", "Ag", "Ag", "Ag", "Ag", "Ag", "Ag", "Ag", "Ag", "Ag", "Ag", "Ag", "Ag", "Ag", "Ag", "Ag", "Ag", "Ag", "Ag", "Ag", "Ag", "Ag", "Ag", "Ag", "Ag", "Ag", "Ag", "Ag", "Ag", "Ag", "Ag", "Ag", "Ag", "Ag", "Ag", "Ag", "Ag", "Ag", "Ag", "Ag", "Ag", "Ag", "Ag"], "positions_A": [[-14.278, -1.084, 22.02], [-14.272, 1.546, 20.128], [-11.992, 0.23, 18.192], [-16.539, 2.85, 22.024], [-16.554, 5.488, 20.129], [-14.286, 4.171, 18.186], [-11.984, 2.847, 22.022], [-11.997, 5.472, 20.127], [-9.715, 4.17, 18.181], [-14.266, 6.802, 22.017], [-14.277, 9.436, 20.14], [-11.987, 8.113, 18.231], [-7.439, 2.855, 22.023], [-7.446, 5.475, 20.134], [-5.154, 4.158, 18.202], [-9.715, 6.796, 22.012], [-9.704, 9.437, 20.132], [-7.426, 8.111, 18.206], [-11.993, 10.748, 22.018], [-12.0, 13.381, 20.119], [-9.706, 12.052, 18.193], [-0.005, -0.003, 15.174], [-0.758, 3.947, 15.172], [-2.421, 1.589, 15.18], [-4.104, -0.795, 15.18], [-5.779, -3.148, 15.179], [-7.438, -5.519, 15.17], [-1.502, 7.885, 15.176], [-3.186, 5.525, 15.175], [-4.848, 3.146, 15.179], [-6.514, 0.797, 15.18], [-8.196, -1.582, 15.178], [-3.953, 9.471, 15.176], [-5.614, 7.1, 15.171], [-7.285, 4.737, 15.174], [-8.955, 2.362, 15.173], [-9.339, 4.34, 13.162], [-7.821, -3.551, 13.162], [-0.38, 1.973, 13.162], [-2.05, -0.394, 13.162], [-3.72, -2.762, 13.162], [-7.669, 6.707, 13.162], [-8.58, 0.394, 13.162], [-1.139, 5.918, 13.162], [-2.809, 3.551, 13.162], [-4.48, 1.184, 13.162], [-6.15, -1.184, 13.162], [-11.01, 1.973, 13.162], [-3.569, 7.496, 13.162], [-5.239, 5.129, 13.162], [-6.91, 2.762, 13.162], [-7.289, 4.734, 11.091], [-5.771, -3.156, 11.091], [-7.441, -5.524, 11.091], [0.0, 0.0, 11.091], [-3.948, 9.469, 11.091], [-5.619, 7.102, 11.091], [-6.53, 0.789, 11.091], [-8.2, -1.578, 11.091], [-0.759, 3.945, 11.091], [-2.43, 1.578, 11.091], [-4.1, -0.789, 11.091], [-8.96, 2.367, 11.091], [-1.519, 7.891, 11.091], [-3.189, 5.524, 11.091], [-4.859, 3.156, 11.091], [-5.239, 5.129, 9.017], [-3.72, -2.762, 9.017], [-7.669, 6.707, 9.017], [-9.339, 4.34, 9.017], [-1.898, 9.863, 9.017], [-3.569, 7.496, 9.017], [-4.48, 1.184, 9.017], [-6.15, -1.184, 9.017], [-7.821, -3.551, 9.017], [-0.38, 1.973, 9.017], [-2.05, -0.394, 9.017], [-6.91, 2.762, 9.017], [-8.58, 0.394, 9.017], [-1.139, 5.918, 9.017], [-2.809, 3.551, 9.017], [-3.189, 5.524, 7.0], [-3.948, 9.469, 7.0], [-5.619, 7.102, 7.0], [-7.289, 4.734, 7.0], [-8.96, 2.367, 7.0], [-1.519, 7.891, 7.0], [-2.43, 1.578, 7.0], [-4.1, -0.789, 7.0], [-5.771, -3.156, 7.0], [-7.441, -5.524, 7.0], [0.0, 0.0, 7.0], [-4.859, 3.156, 7.0], [-6.53, 0.789, 7.0], [-8.2, -1.578, 7.0], [-0.759, 3.945, 7.0]]}, "structure_after_dft": {"cell_A": [[-2.278, 11.836, 0.0], [-9.111, -7.891, 0.0], [0.0, 0.0, 29.024]], "symbols": ["I", "Pb", "I", "I", "Pb", "I", "I", "Pb", "I", "I", "Pb", "I", "I", "Pb", "I", "I", "Pb", "I", "I", "Pb", "I", "Ag", "Ag", "Ag", "Ag", "Ag", "Ag", "Ag", "Ag", "Ag", "Ag", "Ag", "Ag", "Ag", "Ag", "Ag", "Ag", "Ag", "Ag", "Ag", "Ag", "Ag", "Ag", "Ag", "Ag", "Ag", "Ag", "Ag", "Ag", "Ag", "Ag", "Ag", "Ag", "Ag", "Ag", "Ag", "Ag", "Ag", "Ag", "Ag", "Ag", "Ag", "Ag", "Ag", "Ag", "Ag", "Ag", "Ag", "Ag", "Ag", "Ag", "Ag", "Ag", "Ag", "Ag", "Ag", "Ag", "Ag", "Ag", "Ag", "Ag", "Ag", "Ag", "Ag", "Ag", "Ag", "Ag", "Ag", "Ag", "Ag", "Ag", "Ag", "Ag", "Ag", "Ag", "Ag"], "positions_A": [[-14.289, -1.091, 21.896], [-14.266, 1.544, 20.016], [-11.99, 0.229, 18.064], [-16.523, 2.848, 21.927], [-16.548, 5.484, 20.03], [-14.287, 4.179, 18.082], [-11.979, 2.84, 21.9], [-11.99, 5.472, 20.014], [-9.726, 4.17, 18.042], [-14.261, 6.804, 21.903], [-14.277, 9.44, 20.03], [-11.979, 8.123, 18.138], [-7.449, 2.857, 21.906], [-7.453, 5.47, 20.012], [-5.152, 4.15, 18.093], [-9.712, 6.786, 21.902], [-9.697, 9.445, 20.049], [-7.442, 8.121, 18.103], [-12.0, 10.763, 21.907], [-11.995, 13.381, 19.995], [-9.698, 12.051, 18.076], [-0.013, -0.002, 15.146], [-0.764, 3.938, 15.148], [-2.43, 1.587, 15.152], [-4.11, -0.797, 15.152], [-5.784, -3.148, 15.152], [-7.442, -5.519, 15.143], [-1.505, 7.887, 15.15], [-3.187, 5.523, 15.138], [-4.853, 3.146, 15.153], [-6.516, 0.794, 15.152], [-8.206, -1.584, 15.145], [-3.956, 9.474, 15.146], [-5.615, 7.099, 15.142], [-7.29, 4.736, 15.14], [-8.955, 2.363, 15.142], [-9.339, 4.34, 13.156], [-7.821, -3.551, 13.156], [-0.38, 1.973, 13.156], [-2.05, -0.394, 13.156], [-3.72, -2.762, 13.156], [-7.669, 6.707, 13.156], [-8.58, 0.394, 13.156], [-1.139, 5.918, 13.156], [-2.809, 3.551, 13.156], [-4.48, 1.184, 13.156], [-6.15, -1.184, 13.156], [-11.01, 1.973, 13.156], [-3.569, 7.496, 13.156], [-5.239, 5.129, 13.156], [-6.91, 2.762, 13.156], [-7.289, 4.734, 11.117], [-5.771, -3.156, 11.117], [-7.441, -5.524, 11.117], [0.0, 0.0, 11.117], [-3.948, 9.469, 11.117], [-5.619, 7.102, 11.117], [-6.53, 0.789, 11.117], [-8.2, -1.578, 11.117], [-0.759, 3.945, 11.117], [-2.43, 1.578, 11.117], [-4.1, -0.789, 11.117], [-8.96, 2.367, 11.117], [-1.519, 7.891, 11.117], [-3.189, 5.524, 11.117], [-4.859, 3.156, 11.117], [-5.239, 5.129, 9.081], [-3.72, -2.762, 9.081], [-7.669, 6.707, 9.081], [-9.339, 4.34, 9.081], [-1.898, 9.863, 9.081], [-3.569, 7.496, 9.081], [-4.48, 1.184, 9.081], [-6.15, -1.184, 9.081], [-7.821, -3.551, 9.081], [-0.38, 1.973, 9.081], [-2.05, -0.394, 9.081], [-6.91, 2.762, 9.081], [-8.58, 0.394, 9.081], [-1.139, 5.918, 9.081], [-2.809, 3.551, 9.081], [-3.189, 5.524, 7.094], [-3.948, 9.469, 7.094], [-5.619, 7.102, 7.094], [-7.289, 4.734, 7.094], [-8.96, 2.367, 7.094], [-1.519, 7.891, 7.094], [-2.43, 1.578, 7.094], [-4.1, -0.789, 7.094], [-5.771, -3.156, 7.094], [-7.441, -5.524, 7.094], [0.0, 0.0, 7.094], [-4.859, 3.156, 7.094], [-6.53, 0.789, 7.094], [-8.2, -1.578, 7.094], [-0.759, 3.945, 7.094]]}}, {"contact_thickness": "6 planes", "contact_strains": [0.0243, -0.0144], "area_A2": 125.82, "weight": 0.5, "values": {"electron_barrier_eV": -0.363, "hole_barrier_eV": 2.817, "work_function_of_slab_underside_eV": 4.332, "vacuum_level_change_on_adding_sheet_eV": -0.459, "rigid_work_of_separation_J_per_m2": 0.391, "spacing_between_outer_planes_A": 2.975}, "largest_force_eV_per_A": 0.033, "structure_from_learned_potential": {"cell_A": [[-2.278, 11.836, 0.0], [-9.111, -7.891, 0.0], [0.0, 0.0, 31.101]], "symbols": ["I", "Pb", "I", "I", "Pb", "I", "I", "Pb", "I", "I", "Pb", "I", "I", "Pb", "I", "I", "Pb", "I", "I", "Pb", "I", "Ag", "Ag", "Ag", "Ag", "Ag", "Ag", "Ag", "Ag", "Ag", "Ag", "Ag", "Ag", "Ag", "Ag", "Ag", "Ag", "Ag", "Ag", "Ag", "Ag", "Ag", "Ag", "Ag", "Ag", "Ag", "Ag", "Ag", "Ag", "Ag", "Ag", "Ag", "Ag", "Ag", "Ag", "Ag", "Ag", "Ag", "Ag", "Ag", "Ag", "Ag", "Ag", "Ag", "Ag", "Ag", "Ag", "Ag", "Ag", "Ag", "Ag", "Ag", "Ag", "Ag", "Ag", "Ag", "Ag", "Ag", "Ag", "Ag", "Ag", "Ag", "Ag", "Ag", "Ag", "Ag", "Ag", "Ag", "Ag", "Ag", "Ag", "Ag", "Ag", "Ag", "Ag", "Ag", "Ag", "Ag", "Ag", "Ag", "Ag", "Ag", "Ag", "Ag", "Ag", "Ag", "Ag", "Ag", "Ag", "Ag", "Ag"], "positions_A": [[-14.289, -1.072, 24.092], [-14.277, 1.558, 22.2], [-11.999, 0.242, 20.264], [-16.54, 2.86, 24.101], [-16.561, 5.498, 22.204], [-14.297, 4.182, 20.258], [-11.987, 2.853, 24.095], [-12.004, 5.478, 22.199], [-9.722, 4.181, 20.25], [-14.27, 6.813, 24.088], [-14.285, 9.449, 22.215], [-11.992, 8.122, 20.31], [-7.448, 2.864, 24.096], [-7.453, 5.482, 22.207], [-5.159, 4.166, 20.277], [-9.723, 6.804, 24.081], [-9.706, 9.448, 22.208], [-7.429, 8.119, 20.282], [-11.998, 10.761, 24.089], [-12.006, 13.391, 22.188], [-9.71, 12.061, 20.266], [-0.006, -0.003, 17.247], [-0.758, 3.948, 17.248], [-2.421, 1.59, 17.252], [-4.105, -0.795, 17.252], [-5.78, -3.148, 17.253], [-7.44, -5.518, 17.243], [-1.503, 7.886, 17.248], [-3.187, 5.526, 17.247], [-4.848, 3.147, 17.252], [-6.515, 0.798, 17.252], [-8.196, -1.58, 17.251], [-3.954, 9.471, 17.248], [-5.616, 7.101, 17.244], [-7.285, 4.737, 17.246], [-8.955, 2.363, 17.245], [-9.339, 4.34, 15.234], [-7.821, -3.551, 15.234], [-0.38, 1.973, 15.234], [-2.05, -0.394, 15.234], [-3.72, -2.762, 15.234], [-7.669, 6.707, 15.234], [-8.58, 0.394, 15.234], [-1.139, 5.918, 15.234], [-2.809, 3.551, 15.234], [-4.48, 1.184, 15.234], [-6.15, -1.184, 15.234], [-11.01, 1.973, 15.234], [-3.569, 7.496, 15.234], [-5.239, 5.129, 15.234], [-6.91, 2.762, 15.234], [-7.289, 4.734, 13.163], [-5.771, -3.156, 13.163], [-7.441, -5.524, 13.163], [0.0, 0.0, 13.163], [-3.948, 9.469, 13.163], [-5.619, 7.102, 13.163], [-6.53, 0.789, 13.163], [-8.2, -1.578, 13.163], [-0.759, 3.945, 13.163], [-2.43, 1.578, 13.163], [-4.1, -0.789, 13.163], [-8.96, 2.367, 13.163], [-1.519, 7.891, 13.163], [-3.189, 5.524, 13.163], [-4.859, 3.156, 13.163], [-5.239, 5.129, 11.094], [-3.72, -2.762, 11.094], [-7.669, 6.707, 11.094], [-9.339, 4.34, 11.094], [-1.898, 9.863, 11.094], [-3.569, 7.496, 11.094], [-4.48, 1.184, 11.094], [-6.15, -1.184, 11.094], [-7.821, -3.551, 11.094], [-0.38, 1.973, 11.094], [-2.05, -0.394, 11.094], [-6.91, 2.762, 11.094], [-8.58, 0.394, 11.094], [-1.139, 5.918, 11.094], [-2.809, 3.551, 11.094], [-3.189, 5.524, 9.019], [-3.948, 9.469, 9.019], [-5.619, 7.102, 9.019], [-7.289, 4.734, 9.019], [-8.96, 2.367, 9.019], [-1.519, 7.891, 9.019], [-2.43, 1.578, 9.019], [-4.1, -0.789, 9.019], [-5.771, -3.156, 9.019], [-7.441, -5.524, 9.019], [0.0, 0.0, 9.019], [-4.859, 3.156, 9.019], [-6.53, 0.789, 9.019], [-8.2, -1.578, 9.019], [-0.759, 3.945, 9.019], [-1.139, 5.918, 7.0], [-1.898, 9.863, 7.0], [-3.569, 7.496, 7.0], [-5.239, 5.129, 7.0], [-6.91, 2.762, 7.0], [-8.58, 0.394, 7.0], [-0.38, 1.973, 7.0], [-2.05, -0.394, 7.0], [-3.72, -2.762, 7.0], [-7.669, 6.707, 7.0], [-9.339, 4.34, 7.0], [-2.809, 3.551, 7.0], [-4.48, 1.184, 7.0], [-6.15, -1.184, 7.0], [-7.821, -3.551, 7.0]]}, "structure_after_dft": {"cell_A": [[-2.278, 11.836, 0.0], [-9.111, -7.891, 0.0], [0.0, 0.0, 31.101]], "symbols": ["I", "Pb", "I", "I", "Pb", "I", "I", "Pb", "I", "I", "Pb", "I", "I", "Pb", "I", "I", "Pb", "I", "I", "Pb", "I", "Ag", "Ag", "Ag", "Ag", "Ag", "Ag", "Ag", "Ag", "Ag", "Ag", "Ag", "Ag", "Ag", "Ag", "Ag", "Ag", "Ag", "Ag", "Ag", "Ag", "Ag", "Ag", "Ag", "Ag", "Ag", "Ag", "Ag", "Ag", "Ag", "Ag", "Ag", "Ag", "Ag", "Ag", "Ag", "Ag", "Ag", "Ag", "Ag", "Ag", "Ag", "Ag", "Ag", "Ag", "Ag", "Ag", "Ag", "Ag", "Ag", "Ag", "Ag", "Ag", "Ag", "Ag", "Ag", "Ag", "Ag", "Ag", "Ag", "Ag", "Ag", "Ag", "Ag", "Ag", "Ag", "Ag", "Ag", "Ag", "Ag", "Ag", "Ag", "Ag", "Ag", "Ag", "Ag", "Ag", "Ag", "Ag", "Ag", "Ag", "Ag", "Ag", "Ag", "Ag", "Ag", "Ag", "Ag", "Ag", "Ag", "Ag"], "positions_A": [[-14.295, -1.08, 23.971], [-14.273, 1.554, 22.091], [-11.994, 0.236, 20.144], [-16.53, 2.862, 23.998], [-16.552, 5.497, 22.102], [-14.288, 4.188, 20.157], [-11.987, 2.848, 23.98], [-11.997, 5.481, 22.097], [-9.732, 4.179, 20.126], [-14.269, 6.814, 23.982], [-14.282, 9.449, 22.106], [-11.986, 8.128, 20.211], [-7.452, 2.866, 23.979], [-7.459, 5.482, 22.088], [-5.158, 4.165, 20.167], [-9.718, 6.796, 23.983], [-9.706, 9.452, 22.125], [-7.449, 8.132, 20.178], [-12.005, 10.77, 23.985], [-12.002, 13.389, 22.074], [-9.704, 12.06, 20.157], [-0.011, -0.004, 17.189], [-0.762, 3.942, 17.189], [-2.428, 1.587, 17.192], [-4.108, -0.796, 17.192], [-5.781, -3.15, 17.193], [-7.441, -5.519, 17.184], [-1.508, 7.888, 17.192], [-3.188, 5.523, 17.179], [-4.855, 3.148, 17.195], [-6.519, 0.795, 17.194], [-8.204, -1.581, 17.185], [-3.954, 9.473, 17.188], [-5.616, 7.099, 17.184], [-7.291, 4.735, 17.182], [-8.956, 2.364, 17.184], [-9.339, 4.34, 15.193], [-7.821, -3.551, 15.193], [-0.38, 1.973, 15.193], [-2.05, -0.394, 15.193], [-3.72, -2.762, 15.193], [-7.669, 6.707, 15.193], [-8.58, 0.394, 15.193], [-1.139, 5.918, 15.193], [-2.809, 3.551, 15.193], [-4.48, 1.184, 15.193], [-6.15, -1.184, 15.193], [-11.01, 1.973, 15.193], [-3.569, 7.496, 15.193], [-5.239, 5.129, 15.193], [-6.91, 2.762, 15.193], [-7.289, 4.734, 13.163], [-5.771, -3.156, 13.163], [-7.441, -5.524, 13.163], [0.0, 0.0, 13.163], [-3.948, 9.469, 13.163], [-5.619, 7.102, 13.163], [-6.53, 0.789, 13.163], [-8.2, -1.578, 13.163], [-0.759, 3.945, 13.163], [-2.43, 1.578, 13.163], [-4.1, -0.789, 13.163], [-8.96, 2.367, 13.163], [-1.519, 7.891, 13.163], [-3.189, 5.524, 13.163], [-4.859, 3.156, 13.163], [-5.239, 5.129, 11.136], [-3.72, -2.762, 11.136], [-7.669, 6.707, 11.136], [-9.339, 4.34, 11.136], [-1.898, 9.863, 11.136], [-3.569, 7.496, 11.136], [-4.48, 1.184, 11.136], [-6.15, -1.184, 11.136], [-7.821, -3.551, 11.136], [-0.38, 1.973, 11.136], [-2.05, -0.394, 11.136], [-6.91, 2.762, 11.136], [-8.58, 0.394, 11.136], [-1.139, 5.918, 11.136], [-2.809, 3.551, 11.136], [-3.189, 5.524, 9.111], [-3.948, 9.469, 9.111], [-5.619, 7.102, 9.111], [-7.289, 4.734, 9.111], [-8.96, 2.367, 9.111], [-1.519, 7.891, 9.111], [-2.43, 1.578, 9.111], [-4.1, -0.789, 9.111], [-5.771, -3.156, 9.111], [-7.441, -5.524, 9.111], [0.0, 0.0, 9.111], [-4.859, 3.156, 9.111], [-6.53, 0.789, 9.111], [-8.2, -1.578, 9.111], [-0.759, 3.945, 9.111], [-1.139, 5.918, 7.116], [-1.898, 9.863, 7.116], [-3.569, 7.496, 7.116], [-5.239, 5.129, 7.116], [-6.91, 2.762, 7.116], [-8.58, 0.394, 7.116], [-0.38, 1.973, 7.116], [-2.05, -0.394, 7.116], [-3.72, -2.762, 7.116], [-7.669, 6.707, 7.116], [-9.339, 4.34, 7.116], [-2.809, 3.551, 7.116], [-4.48, 1.184, 7.116], [-6.15, -1.184, 7.116], [-7.821, -3.551, 7.116]]}}], "notes_on_the_results": {"notes": ["a negative electron barrier means that there is none, and its size is overstated, by up to 0.62 eV, since in the slab's own method, which has no spin–orbit coupling, that band begins to fill so much later", "some of the sheet's atoms lie about a bond's length from the contact's, so mixed states may lie in its gap"]}, "run_times": ["starting structure from the learned potential PET-MAD, 2 runs (96 to 111 atoms): 34 s each on 16 vCPUs (AMD EPYC).", "r²SCAN+rVV10 relaxation in our DFT code, 2 runs (96 to 111 atoms): 197 to 375 s each on 60 vCPUs (AMD EPYC).", "r²SCAN+rVV10 single point in our DFT code, 2 runs (96 to 111 atoms): 297 to 298 s each on 60 vCPUs (AMD EPYC).", "r²SCAN+rVV10 single points on the whole and its two parts in our DFT code, 2 runs (96 to 111 atoms): 205 to 340 s each on 60 vCPUs (AMD EPYC).", "HSE06 run on the free sheet of PbI₂ for its spin–orbit shifts, without the coupling, started from r²SCAN, in our DFT code (3 atoms): 760 s on 16 vCPUs (Intel Xeon).", "HSE06 run on the free sheet of PbI₂ for its spin–orbit shifts, with the coupling, started from r²SCAN, in our DFT code (3 atoms): 3,174 s on 16 vCPUs (Intel Xeon)."]}